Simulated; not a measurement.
{"material": "NiSb on InAlAs₂(001)", "family": "semiconductors under one contact", "design": {"semiconductor": "InAlAs2", "face": "(001)", "contact": "NiSb"}, "name": "NiSb on InAlAs₂(001)", "semiconductor": "InAlAs2", "semiconductor_face": "(001)", "contact": "NiSb", "contact_structure": "NiAs type", "contact_space_group": "P6_3/mmc", "spin": "none, so any magnetic order is left out", "terminating_element": null, "segregated_element": null, "method": "Periodic cells of alternating semiconductor and contact, each with two interfaces and its own orientation of the contact, which takes the strain. The learned potential PET-MAD chose each cell's endings and arrangement. Our DFT code then relaxed all but the semiconductor's middle in r²SCAN (with that build's own PAW datasets, at 480 eV). That build's own runs of the bulk crystals set its energies and levels against tables of the crystals' lattices, energies of formation and HSE06 band edges. Those tables and the comparison with measurements were made beforehand, with older builds of our DFT code. A barrier joins r²SCAN's Fermi level to the bulk's HSE06 band edges through the electrostatic potential in that middle, with spin–orbit coupling in the valence edge. It and the interface energy are means of the cell's two interfaces. The interface energy is against the bulk semiconductor and the strained contact, whose strain energy is the learned potential's, at the chemical potentials given, which are in the middle of any range that is left free, and against the pure element for any added atoms. That with no reservoir has each cell at the potentials that favour it least, of those that the two crystals allow with the difference between the two mixed elements held as given. A relaxation has settled once its forces are under 0.12 eV/Å and the next step promises under 0.03 eV, or once they are under 0.35 eV/Å and two steps have gained under 0.03 eV.", "check_against_measurements": {"summary": "The calculated electron barriers were compared with 84 published values, for cleanly laid metals and a few silicides on 16 semiconductors, and their difference between two semiconductors under one contact was 0.42 eV off (root mean square), or 0.38 eV without two partly finished cases. Diamond, SiC, GaN and ZnO were then set aside, as their barriers had been 0.6 to 1.2 eV off in separate checks of changing the contact, and on the other eleven it was 0.30 eV off, against 0.58 eV for predicting none, with barriers that were 0.16 eV too low on average, and nearly 0.4 eV on ZnS, ZnTe and CdTe. The difference between two contacts on one III–V crystal was worse than predicting none, and so was that between two nitrides or other such compounds on Si or Ge. On Ge, counting a later comparison, six of the seven contacts that were calculated under 0.35 eV measure 0.49 to 0.60. The ordered alloys, InAs, GaSb, AlSb, AlP, BP, BAs, BeTe, CdSe, the polar faces of CdS, compound contacts on any of these but Si and Ge, hole barriers, interface energies and the effect of changing the face are unchecked.", "properties": {"electron barrier": {"bar": "missed, with an error in a change of 0.42 eV, against a bar of 0.40 and 1.50 for predicting no change, once two partly finished cases are counted", "least_change_taken_as_resolved": "0.45 eV"}}, "failed": {"a barrier's change between two contacts on one III–V crystal": "an error in a change of 0.22 eV, against a bar of 0.40 and 0.17 for predicting no change", "a barrier's change between two nitrides or other such compounds on Si or Ge": "an error in a change of 0.36 eV, against a bar of 0.40 and 0.26 for predicting no change"}}, "notes": ["with one cell, the barrier is that of the arrangement found, and another search could give a different one", "arsenic's chemical potential is against its layers as r²SCAN relaxed them, which lie much further apart than in grey arsenic", "every interface is clean and at 0 K; the search lets the outer 3 to 4 Å of each crystal mix, which for a reactive metal can take up most or all of the contact, as that may be only 11 Å thick", "the search is short and can miss the lowest arrangement, and the barriers have no image lowering or band bending", "the k-mesh is shifted to leave out the zone's centre, so states at a band's very edge aren't sampled; a negative barrier means that the Fermi level lies in the band, and its size is rough", "VASP supplied the band edges' small steps from the k-mesh to the true extrema, and the spin–orbit shift", "the two mixed elements' chemical potentials differ as the energies of formation of InAs and AlAs do, or as nearly as the contact allows", "InAlAs₂ is an ordered crystal, which stands for the alloy with equal parts"], "caution": "Some of these results are doubtful; see the notes after them.", "electron_barrier_eV": 0.57, "hole_barrier_eV": 0.79, "hse06_band_gap_eV": 1.36, "interface_energy_J_per_m2": 0.82, "interface_energy_with_no_reservoir_J_per_m2": 1.09, "values_are": "means over the cells", "cells_without_a_result": 0, "barrier_standard_error_eV": 0.14, "barrier_standard_error_is": "from the 0.14 eV by which such a contact's cells usually scatter", "chemical_potentials_against_the_elements_eV": {"In": -0.37, "Al": -0.85, "As": -0.37, "Ni": -0.25, "Sb": -0.25}, "cells": [{"contact_face": "(10-11)", "contact_strains_percent": [-0.3, -4.4], "area_angstrom2": 69.1, "formula": "Al16As32In20Ni27Sb30", "electron_barrier_eV": 0.57, "hole_barrier_eV": 0.79, "interface_energy_J_per_m2": 0.82, "k_mesh": [4, 4, 1], "largest_force_eV_per_angstrom": 0.062, "relaxation_settled": true, "thickest_mixed_layer_angstrom": 0.0, "contact_atoms": 57, "contact_atoms_over_3.6_angstrom_from_the_semiconductors": 41, "structure_from_the_learned_potential": {"lattice_angstrom": [[8.311, 0.0, 0.0], [0.0, 8.311, 0.0], [-2.403, 1.735, 40.124]], "species": ["Ni", "Ni", "Ni", "Sb", "Sb", "Sb", "Ni", "Ni", "Ni", "Sb", "Ni", "Sb", "Sb", "Ni", "Sb", "Sb", "Ni", "Sb", "In", "In", "In", "In", "As", "As", "As", "As", "Al", "Al", "Al", "Al", "As", "As", "As", "As", "In", "In", "In", "In", "As", "As", "As", "As", "Al", "Al", "Al", "Al", "As", "As", "As", "As", "In", "In", "In", "In", "As", "As", "As", "As", "Al", "Al", "Al", "Al", "As", "As", "As", "As", "In", "In", "In", "In", "As", "As", "As", "As", "Al", "Al", "Al", "Al", "As", "As", "As", "As", "In", "In", "In", "In", "Sb", "Ni", "Sb", "Sb", "Ni", "Sb", "Sb", "Ni", "Sb", "Ni", "Ni", "Ni", "Sb", "Sb", "Ni", "Sb", "Ni", "Ni", "Sb", "Sb", "Sb", "Ni", "Ni", "Ni", "Sb", "Sb", "Sb", "Ni", "Ni", "Ni", "Sb", "Sb", "Sb", "Ni", "Ni", "Ni", "Sb", "Sb", "Sb"], "cartesian_positions_angstrom": [[4.514, 0.468, -15.618], [7.3, 6.04, -15.567], [1.746, 3.22, -15.574], [4.274, 3.0, -15.431], [1.523, 5.76, -15.303], [7.035, 0.239, -15.188], [5.871, 4.585, -14.229], [3.087, 7.376, -14.094], [0.318, 1.837, -13.977], [4.628, 0.689, -13.026], [4.37, 3.127, -12.938], [7.515, 6.05, -12.933], [1.9, 3.412, -12.707], [1.693, 5.888, -12.695], [6.882, 2.966, -12.462], [4.236, 5.607, -12.494], [7.041, 0.238, -12.461], [1.324, 8.375, -12.316], [6.128, 6.857, -10.375], [2.154, 1.931, -10.212], [1.925, 6.176, -10.178], [6.427, 1.487, -10.06], [4.104, 6.326, -8.664], [4.253, 2.08, -8.66], [8.14, 6.228, -8.64], [0.122, 2.063, -8.518], [0.024, -0.036, -7.221], [-0.018, 4.178, -7.246], [4.136, 8.345, -7.232], [4.18, 4.206, -7.322], [6.232, -0.002, -5.909], [6.218, 4.156, -5.915], [2.084, -0.008, -5.88], [2.098, 4.169, -5.944], [6.233, 6.233, -4.298], [6.233, 2.078, -4.298], [2.078, 6.233, -4.298], [2.078, 2.078, -4.298], [0.0, 6.233, -2.695], [0.0, 2.078, -2.695], [4.156, 6.233, -2.695], [4.156, 2.078, -2.695], [0.0, 0.0, -1.348], [0.0, 4.156, -1.348], [4.156, 8.311, -1.348], [4.156, 4.156, -1.348], [6.233, 0.0, 0.0], [6.233, 4.156, 0.0], [2.078, 0.0, 0.0], [2.078, 4.156, 0.0], [6.233, 6.233, 1.603], [6.233, 2.078, 1.603], [2.078, 6.233, 1.603], [2.078, 2.078, 1.603], [0.0, 6.233, 3.206], [0.0, 2.078, 3.206], [4.156, 6.233, 3.206], [4.156, 2.078, 3.206], [0.0, 0.0, 4.554], [0.0, 4.156, 4.554], [4.156, 8.311, 4.554], [4.156, 4.156, 4.554], [6.23, 0.009, 5.907], [6.226, 4.156, 5.913], [2.082, -0.021, 5.893], [2.083, 4.144, 5.909], [2.098, 2.048, 7.489], [6.237, 6.244, 7.505], [2.075, 6.226, 7.505], [6.2, 2.08, 7.521], [0.013, 2.062, 9.068], [4.156, 6.245, 9.12], [0.004, 6.23, 9.119], [4.13, 2.048, 9.17], [0.046, 4.117, 10.417], [8.289, 0.02, 10.436], [4.137, 4.174, 10.455], [4.107, 8.271, 10.54], [6.255, 4.015, 11.718], [2.087, 4.317, 11.847], [6.24, 8.198, 11.865], [1.989, 0.038, 11.881], [6.82, 6.02, 13.261], [2.136, 2.223, 13.384], [6.377, 1.985, 13.413], [1.45, 6.32, 13.586], [8.249, 2.814, 15.515], [8.072, 5.411, 15.661], [5.349, 5.57, 15.664], [2.71, 8.22, 15.695], [2.425, 2.451, 15.898], [4.902, 2.245, 15.908], [2.258, 4.939, 16.14], [5.188, 8.085, 16.144], [7.627, 7.826, 16.228], [6.479, 3.826, 17.18], [0.941, 1.057, 17.299], [3.73, 6.584, 17.432], [8.078, 5.418, 18.39], [2.558, 2.62, 18.509], [5.098, 2.398, 18.779], [5.316, 8.18, 18.638], [2.279, 5.155, 18.771], [7.849, 7.94, 18.82], [4.856, 4.896, 19.019], [7.605, 2.186, 18.964], [2.057, 7.711, 19.012], [0.873, 3.717, 20.192], [3.627, 0.98, 20.235], [6.424, 6.482, 20.225], [5.222, 2.526, 21.446], [7.991, 8.091, 21.426], [2.45, 5.305, 21.398], [7.744, 2.308, 21.664], [2.219, 7.833, 21.664], [4.987, 5.064, 21.663], [7.526, 4.83, 21.882], [1.961, 2.062, 21.904], [4.747, 7.602, 21.932], [3.571, 3.629, 23.105], [6.334, 0.869, 23.137], [0.761, 6.424, 23.095], [7.865, 2.447, 24.364], [2.341, 7.995, 24.317], [5.156, 5.198, 24.309]]}, "structure_relaxed_in_r2scan": {"lattice_angstrom": [[8.311, 0.0, 0.0], [0.0, 8.311, 0.0], [-2.42, 1.717, 40.153]], "species": ["Ni", "Ni", "Ni", "Sb", "Sb", "Sb", "Ni", "Ni", "Ni", "Sb", "Ni", "Sb", "Sb", "Ni", "Sb", "Sb", "Ni", "Sb", "In", "In", "In", "In", "As", "As", "As", "As", "Al", "Al", "Al", "Al", "As", "As", "As", "As", "In", "In", "In", "In", "As", "As", "As", "As", "Al", "Al", "Al", "Al", "As", "As", "As", "As", "In", "In", "In", "In", "As", "As", "As", "As", "Al", "Al", "Al", "Al", "As", "As", "As", "As", "In", "In", "In", "In", "As", "As", "As", "As", "Al", "Al", "Al", "Al", "As", "As", "As", "As", "In", "In", "In", "In", "Sb", "Ni", "Sb", "Sb", "Ni", "Sb", "Sb", "Ni", "Sb", "Ni", "Ni", "Ni", "Sb", "Sb", "Ni", "Sb", "Ni", "Ni", "Sb", "Sb", "Sb", "Ni", "Ni", "Ni", "Sb", "Sb", "Sb", "Ni", "Ni", "Ni", "Sb", "Sb", "Sb", "Ni", "Ni", "Ni", "Sb", "Sb", "Sb"], "cartesian_positions_angstrom": [[4.507, 0.482, -15.61], [7.297, 6.051, -15.592], [1.735, 3.215, -15.626], [4.271, 3.016, -15.43], [1.52, 5.759, -15.336], [7.042, 0.248, -15.209], [5.861, 4.593, -14.238], [3.075, 7.364, -14.118], [0.304, 1.837, -13.993], [4.585, 0.653, -12.974], [4.37, 3.118, -12.946], [7.481, 6.042, -12.914], [1.89, 3.386, -12.696], [1.663, 5.868, -12.735], [6.879, 2.982, -12.458], [4.213, 5.612, -12.514], [7.065, 0.27, -12.505], [1.36, 8.378, -12.326], [6.162, 6.843, -10.37], [2.13, 1.961, -10.2], [1.934, 6.164, -10.209], [6.423, 1.479, -10.071], [4.12, 6.307, -8.671], [4.249, 2.068, -8.658], [8.165, 6.238, -8.625], [0.112, 2.064, -8.501], [0.027, -0.035, -7.213], [-0.012, 4.183, -7.246], [4.132, 8.328, -7.244], [4.185, 4.197, -7.325], [6.228, -0.001, -5.899], [6.222, 4.156, -5.906], [2.088, -0.006, -5.868], [2.102, 4.167, -5.932], [6.233, 6.233, -4.298], [6.233, 2.078, -4.298], [2.078, 6.233, -4.298], [2.078, 2.078, -4.298], [0.0, 6.233, -2.695], [0.0, 2.078, -2.695], [4.156, 6.233, -2.695], [4.156, 2.078, -2.695], [0.0, 0.0, -1.348], [0.0, 4.156, -1.348], [4.156, 8.311, -1.348], [4.156, 4.156, -1.348], [6.233, 0.0, 0.0], [6.233, 4.156, 0.0], [2.078, 0.0, 0.0], [2.078, 4.156, 0.0], [6.233, 6.233, 1.603], [6.233, 2.078, 1.603], [2.078, 6.233, 1.603], [2.078, 2.078, 1.603], [0.0, 6.233, 3.206], [0.0, 2.078, 3.206], [4.156, 6.233, 3.206], [4.156, 2.078, 3.206], [0.0, 0.0, 4.554], [0.0, 4.156, 4.554], [4.156, 8.311, 4.554], [4.156, 4.156, 4.554], [6.229, 0.009, 5.907], [6.227, 4.16, 5.913], [2.082, -0.018, 5.893], [2.082, 4.149, 5.912], [2.101, 2.05, 7.493], [6.238, 6.245, 7.511], [2.076, 6.23, 7.513], [6.201, 2.082, 7.523], [0.01, 2.061, 9.054], [4.158, 6.244, 9.116], [0.002, 6.236, 9.112], [4.133, 2.046, 9.16], [0.04, 4.114, 10.41], [8.297, 0.027, 10.446], [4.129, 4.17, 10.459], [4.114, 8.271, 10.544], [6.254, 4.03, 11.702], [2.073, 4.296, 11.832], [6.249, 8.209, 11.864], [2.002, 0.027, 11.882], [6.832, 6.03, 13.271], [2.152, 2.214, 13.414], [6.352, 2.015, 13.406], [1.465, 6.296, 13.578], [8.25, 2.788, 15.528], [8.048, 5.395, 15.703], [5.336, 5.581, 15.66], [2.707, 8.246, 15.714], [2.45, 2.486, 15.938], [4.931, 2.259, 15.901], [2.277, 4.979, 16.116], [5.201, 8.091, 16.145], [7.665, 7.874, 16.174], [6.483, 3.845, 17.194], [0.955, 1.073, 17.318], [3.726, 6.599, 17.438], [8.072, 5.418, 18.408], [2.561, 2.628, 18.536], [5.105, 2.415, 18.825], [5.305, 8.189, 18.63], [2.27, 5.164, 18.792], [7.839, 7.953, 18.81], [4.848, 4.916, 19.015], [7.607, 2.197, 18.964], [2.058, 7.715, 19.021], [0.863, 3.713, 20.206], [3.628, 0.976, 20.247], [6.417, 6.483, 20.223], [5.205, 2.517, 21.473], [7.974, 8.073, 21.433], [2.436, 5.298, 21.419], [7.736, 2.305, 21.675], [2.205, 7.836, 21.675], [4.98, 5.06, 21.675], [7.524, 4.835, 21.877], [1.967, 2.067, 21.917], [4.743, 7.605, 21.932], [3.557, 3.622, 23.128], [6.327, 0.865, 23.144], [0.754, 6.412, 23.104], [7.843, 2.431, 24.387], [2.326, 7.981, 24.33], [5.125, 5.191, 24.336]]}}], "notes_on_the_results": {"notes": ["the search could add or remove atoms at the chemical potentials given, as if from a reservoir, and the interface energy includes what that gained; had the two crystals been their only source, with pure elements left over or the alloy's proportions shifted, the same cells would give 1.09 J/m², or less if those elements reacted in turn", "along (001) this ordered alloy is a stack of pure planes, and the search tried only three of each face's four endings, so which parent compound's layer meets the contact, and a surplus of up to a plane, may come from that limit or from only a slight preference"]}, "run_times": ["structure search with the learned potential PET-MAD (125 atoms): 544 s on 16 vCPUs (AMD EPYC).", "r²SCAN relaxation of a contact's cell in our DFT code (125 atoms): 279 s on 16 vCPUs (Intel Xeon).", "r²SCAN single point of a contact's cell in our DFT code (125 atoms): 82 s on 32 vCPUs (AMD EPYC).", "r²SCAN single point of the bulk semiconductor in our DFT code (4 atoms): 5 s on 16 vCPUs (AMD EPYC).", "r²SCAN single points of the bulk references in our DFT code, 5 runs (1 to 4 atoms): 5 to 12 s each on 8 vCPUs (AMD EPYC, Intel Xeon).", "r²SCAN single points of the bulk references in our DFT code, 2 runs (1 atoms): 4 to 5 s each on 16 vCPUs (AMD EPYC)."]}